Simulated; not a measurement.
{"formula": "La3Ni2Sn7", "space_group": "Cmmm", "property": "Bader charges", "method": {"name": "r²SCAN, with Bader's analysis of the density", "program": "our DFT code", "known_error": "In our tests on over 100 crystals, our DFT code's and VASP's mean charges of an element differed by 0.01 e in the median, and by about 0.3 e at most, in perchlorates, where our DFT code's match a calculation with all the electrons."}, "notes": ["Sites are numbered by element in the order of the structure's list, and are given only where an element's atoms differ by 0.05 e or more.", "A Bader charge is not an oxidation state: in a salt it's usually smaller, and in an alloy it also counts how the atoms share the space.", "Our own script averages the atoms' charges, and gives any maximum of the density on a bond between two like atoms of a non-metal or metalloid to those atoms.", "Electrons between the atoms, as in an electride, count as an atom's unless the density has a maximum there.", "The values leave out spin–orbit coupling."], "caution": "The crystal's structure or ground state is in some doubt; see the notes after the results.", "values": {"mean_charges_e": {"La": 1.41, "Ni": -0.58, "Sn": -0.44}, "charges_of_unlike_sites_e": {"La1": 1.29, "La2": 1.47, "Sn1": -0.33, "Sn2": -0.32, "Sn3": -0.33, "Sn4": -0.71}, "mean_basin_volumes_Å3": {"La": 23.7, "Ni": 16.8, "Sn": 27.8}}, "structure": {"cell": {"a": 4.576, "b": 28.696, "c": 4.56}, "sites": [["La", "2a", 0, 0, 0], ["La", "4i", 0, 0.1801, 0], ["Ni", "4j", 0, 0.3657, 0.5], ["Sn", "2c", 0.5, 0, 0.5], ["Sn", "4i", 0, 0.4098, 0], ["Sn", "4j", 0, 0.0908, 0.5], ["Sn", "4j", 0, 0.2797, 0.5]], "relaxed_in": "r²SCAN", "starting_structure": "a calculated one from the Alexandria database"}, "ground_state": {"method": "r²SCAN", "program": "our DFT code", "energy_above_hull_meV_per_atom": 54, "magnetic_order": "none"}, "notes_on_the_results": {"notes": ["The remaining notes are on the crystal's structure and ground state.", "The crystal lies 54 meV per atom above another structure of this formula, one from the Materials Project in space group Cmmm too but with its atoms arranged differently."]}, "run_times": {"this_property": ["Our DFT code, r²SCAN single point with Bader charges (12 atoms, 288 k-points): 1.8 min on 4 vCPUs (Intel Xeon)."]}}